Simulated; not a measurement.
{"formula": "Cs2Hg5", "space_group": "C2/m", "property": "orbital make-up of the electronic states", "method": {"name": "r²SCAN, with Löwdin's projections of the states", "program": "our DFT code", "known_error": "In our tests on 61 crystals, our DFT code and VASP agreed within 0.05 eV on a centre and 1 point on a share nine times in ten, but another choice of orbitals often changes a share by 10 to 60% of itself, and typically moves a centre by 0.1 eV, or by 0.3 for an early metal's d and 0.7 for a metal's p."}, "notes": ["Our DFT code projects the states on free atoms' orbitals, made orthogonal by Löwdin's method, and our own script averages over energy, so counts and shares are approximate.", "A shell's centre is the mean energy of the middle 80% of its filled states, over all its element's atoms, and its marks are the means around their 10% and 90% points. Its count includes its share of the bonds, so a formally empty shell has one too.", "Energies are from the Fermi level, and states are counted down to −17 eV. A shell may have gaps between its marks, so its centre is a mean and needn't be a level. Weight in a distant band can pull a mark far out, and the centre too.", "Densities of states are of both spins, and are converged to about 5%, except beside narrow peaks and in dips. Those at the Fermi level are averaged over about 0.1 eV, so beside a steep edge they take in its tail.", "The empty d shell of Cs isn't projected on, though those of Ca, Sr and Ba are. So the other atoms' figures take in part of that weight, and can read up to about a fifth higher than they would beside one of those three.", "These states are calculated without spin–orbit coupling, which would split Cs 5p and Hg 5d."], "caution": "Some of these results are doubtful; see the notes after them.", "structure": {"cell": {"a": 12.207, "b": 5.689, "c": 7.701, "beta": 104.32}, "sites": [["Cs", "4i", 0.3632, 0, 0.2141], ["Hg", "2a", 0, 0, 0], ["Hg", "4i", 0.0997, 0, 0.4094], ["Hg", "4i", 0.3233, 0, 0.6961]], "relaxed_in": "r²SCAN", "starting_structure": "a calculated one from the Alexandria database"}, "values": {"filled_shells": {"Cs 5p": {"electrons_per_atom": 6.0, "centre_eV": -10.36, "lower_mark_eV": -10.5, "upper_mark_eV": -10.0}, "Hg 5d": {"electrons_per_atom": 10.0, "centre_eV": -7.56, "lower_mark_eV": -8.1, "upper_mark_eV": -7.0}}, "states_at_the_fermi_level_per_eV_per_atom": 0.42, "mean_states_per_eV_per_atom_in_ranges_from_the_fermi_level": {"−1.5 to 0 eV": 0.22, "−0.3 to 0 eV": 0.46, "0 to 0.3 eV": 0.49, "0 to 1.5 eV": 0.66}, "shares_at_the_fermi_level_percent": {"the rest": 100}, "states_at_the_fermi_level_per_eV_per_atom_of_its_element": {"Hg 5d": 0.003}}, "ground_state": {"method": "r²SCAN", "program": "our DFT code", "energy_above_hull_meV_per_atom": 7, "magnetic_order": "none"}, "notes_on_the_results": {"notes": ["Within 1.5 eV of the Fermi level the density of states, per eV and atom and averaged over about 0.1 eV, is highest (0.79) at +0.70 eV. Within 1.5 eV of the Fermi level it is lowest (0.081) at −1.20 eV.", "The rest of the states lies in shells that aren't named, such as most elements' outer s, or in no orbital, as between the atoms. At the Fermi level it is so large that the named shells are a poor description. Most metals' empty p shells aren't projected on, so their neighbours' counts and shares take in part of that weight."]}, "run_times": {"this_property": ["Our DFT code, r²SCAN single point with density of states (7 atoms, 245 k-points, 1,521-point k-mesh for the density of states): 54 s on 16 vCPUs (Intel Xeon)."]}}